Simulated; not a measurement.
{"material": "amorphous Zn₄₆In₂₀Ga₁₇Si₁₇ oxide", "nominal_atomic_percent": {"Ga": 7.22, "In": 8.49, "O": 57.54, "Si": 7.22, "Zn": 19.53}, "how_its_cells_were_made": "The learned potential PET-MAD-S 1.6 cooled 6 melts of about 102 atoms (starting temperature 2900 to 3500 K) at 63 to 77 K/ps, with its pressure corrected to DFT's, to 45% of their starting temperature, and then to 300 K in a few ps. VASP, in r²SCAN+rVV10 without spin, then relaxed each glass's atoms and volume at 0 K. Springs kept the hot anions from pairing. So fast a quench leaves more disorder than a real glass has, and the composition may really crystallise or unmix.", "cell": "Number 1 of 6. One cell's values scatter about the glass's.", "atoms_in_the_cell": {"Ga": 7, "In": 9, "O": 58, "Si": 7, "Zn": 20}, "structure": {"method": "A learned potential's quench, last relaxed in r²SCAN+rVV10 by our DFT code.", "cubic_cell_side_angstrom": 10.807, "positions_angstrom": {"Ga": [[2.77, 9.4, 9.2], [1.29, 5.01, 0.77], [4.47, 7.67, 7.45], [0.23, 7.48, 5.52], [5.34, 2.5, 7.57], [2.73, 9.58, 5.89], [8.81, 4.58, 1.39]], "In": [[9.04, 4.72, 4.67], [1.5, 8.25, 0.91], [5.97, 10.08, 6.71], [5.22, 0.28, 10.63], [10.04, 2.73, 10.11], [7.28, 8.48, 9.52], [3.08, 2.28, 5.06], [2.23, 3.08, 8.54], [0.59, 2.37, 2.55]], "O": [[3.27, 0.08, 10.19], [10.52, 7.07, 7.24], [4.36, 3.52, 6.16], [10.53, 0.65, 3.74], [10.78, 9.95, 7.01], [7.89, 10.2, 8.09], [7.52, 9.28, 5.52], [2.79, 7.8, 8.14], [10.65, 4.05, 1.42], [1.04, 6.54, 10.57], [2.51, 1.83, 1.89], [8.32, 0.28, 10.59], [0.99, 9.49, 9.94], [10.41, 8.96, 1.73], [5.52, 8.89, 8.34], [10.24, 4.65, 9.38], [7.83, 1.14, 3.25], [2.29, 3.8, 10.68], [9.48, 4.49, 6.69], [0.21, 5.83, 4.51], [9.35, 8.42, 9.87], [1.84, 5.9, 2.34], [5.98, 6.46, 1.5], [4.19, 8.54, 2.94], [9.73, 8.41, 4.51], [8.11, 6.6, 5.5], [6.29, 1.13, 9.06], [7.85, 5.1, 2.92], [1.99, 9.81, 2.28], [4.41, 8.66, 5.84], [5.02, 2.25, 0.87], [5.05, 6.04, 7.01], [8.91, 6.27, 0.81], [3.33, 8.13, 10.73], [8.79, 1.3, 5.72], [4.15, 2.58, 8.92], [6.64, 3.78, 7.79], [2.08, 5.06, 7.94], [6.19, 9.29, 0.28], [7.31, 3.56, 5.17], [3.17, 10.76, 4.44], [9.68, 2.97, 3.73], [0.86, 1.69, 9.19], [1.74, 2.21, 6.59], [8.26, 3.09, 0.52], [7.55, 7.71, 3.23], [1.53, 8.6, 4.92], [4.54, 5.49, 9.92], [5.65, 1.2, 6.19], [4.46, 0.15, 2.15], [8.85, 1.86, 8.53], [2.76, 10.4, 7.51], [5.68, 6.02, 4.15], [2.8, 5.94, 4.84], [4.59, 2.38, 3.56], [1.76, 3.67, 3.89], [10.67, 1.23, 0.84], [7.54, 6.54, 8.81]], "Si": [[8.17, 8.03, 4.74], [6.66, 6.26, 2.9], [7.86, 0.72, 9.07], [1.67, 5.31, 3.85], [9.18, 1.47, 4.17], [3.44, 9.97, 2.99], [4.11, 1.77, 2.13]], "Zn": [[1.01, 0.65, 7.47], [10.71, 8.69, 8.45], [4.91, 7.93, 0.99], [6.03, 5.32, 8.78], [8.16, 1.41, 1.39], [9.82, 6.45, 9.96], [6.36, 2.04, 4.47], [8.26, 2.96, 6.97], [8.96, 7.81, 1.8], [2.85, 6.34, 9.53], [5.96, 4.8, 5.73], [8.61, 6.16, 7.35], [1.74, 0.97, 0.07], [9.06, 10.35, 6.44], [4.18, 7.24, 4.33], [10.08, 10.13, 0.12], [0.22, 5.08, 7.65], [3.34, 5.14, 6.53], [4.31, 3.73, 10.57], [0.35, 9.65, 3.49]]}}, "density": {"method": "The volume that VASP's r²SCAN+rVV10 gave after the learned potential's quench.", "known_error": "It was 4% from the measured density (root mean square) in 45 oxide glasses and dense films.", "g_per_cm3": 5.2}, "thermal_conductivity": {"method": "Calculated by the harmonic theory of Allen and Feldman, in r²SCAN+rVV10 without spin, by our plane-wave PAW DFT code. That relaxed the cell's atoms again at its volume, to 0.003 eV/Å, and found its force constants by perturbation theory, at 500 eV and Γ. They were interpolated to 4×4×4 wavevectors, with the long-ranged forces of the Born charges. A mode's diffusivity sums its couplings to the others by the heat flux, and we gave that sum's delta function a Gaussian's standard deviation of 1.1 meV, which is four spacings of the lower half of the modes. The modes have Bose–Einstein statistics, and the structure is frozen at every temperature. Anharmonicity, the long free paths of sound waves, any electrons' heat and a film's interfaces are left out.", "known_error": "It usually reads low, and it failed its check on films. For about 55 bulk oxide glasses at room temperature, it gave a median 0.8 of the measured value, and 0.65 to 1.1 for eight in ten. About a quarter of those were measured as diffusivities, which we multiplied by our own heat capacities. For 19 oxide and nitride films the median was 0.8 too, but that range was 0.5 to 1.6, and it predicted the changes between one laboratory's films no better than assuming none. In–Zn and In–Ga–Zn oxides read 0.45 to 0.75, and no oxide of Hf or Zr could be checked. Other temperatures are nearly unchecked, and the cold values can be much lower still, as Si₃N₄'s was at 100 K.", "at_300_k_w_per_m_k": 0.658, "along_x_y_and_z_at_300_k_w_per_m_k": [0.581, 0.705, 0.687], "by_temperature_w_per_m_k": {"100 K": 0.404, "150 K": 0.511, "200 K": 0.579, "250 K": 0.626, "300 K": 0.658, "400 K": 0.698, "500 K": 0.72, "600 K": 0.734}}, "dielectric_response": {"method": "Perturbation theory in r²SCAN+rVV10 by our DFT code, on a shifted 2×2×2 mesh, with the ions' part from the harmonic modes at Γ. One soft mode can dominate that part in a cell.", "known_error": "These weren't themselves checked against measurements. In 356 oxide cells both constants were a median 2% above those of a method in VASP, whose static constant erred by about 25% against measured oxides. That one was 1.6 to 1.8 times too high for five of nine films with much La or Zr, and only 0.4 to 0.6 of the four highest measured constants, those of Nb₂O₅, SrTa₂O₆, LaLuO₃ and a bismuth borate.", "electronic_dielectric_constant": 3.65, "static_dielectric_constant": 13.0, "mean_born_charges_e": {"Ga": 2.8, "In": 3.17, "O": -1.94, "Si": 3.21, "Zn": 2.11}}, "run_times": ["r²SCAN+rVV10 relaxation, perturbation theory with a field and Allen–Feldman sums in our DFT code (101 atoms): 778 s on 16 vCPUs (AMD EPYC)."]}